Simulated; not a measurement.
{"material": "amorphous Si₈₉B₁₁ oxynitride with 72% N", "family": "silicate glasses and oxynitrides", "design": {"base": "Si", "second": "B", "second_percent": 11, "third": null, "third_percent": 0, "fourth": null, "fourth_percent": 0, "nitrogen": 72}, "nominal_atomic_percent": {"B": 4.53, "N": 42.37, "O": 16.48, "Si": 36.62}, "method": "One cell of this glass, which learned potentials quenched from the melt and DFT then relaxed. One cell's values scatter about the glass's. Springs kept the hot anions from pairing. So fast a quench leaves more disorder than a real glass has, and the composition may really crystallise or unmix. VASP then calculated the cells in r²SCAN+rVV10 at one k-point, without spin. A cell counts as relaxed if no force is over 0.15 eV/Å. A learned potential proposes how the ions follow a strain or a field, and directions in which it slides are pinned. That can leave one cell's modulus a fifth too high. The moduli are Voigt's averages, an upper bound. Neighbours are counted within 1.32 times the cation's usual distance to its three nearest anions, and their means are over the cations. The mean bond length averages each kind of bond's median. The formation energy is from the elements' crystals and molecules, whose runs had their own cutoff and k-meshes, with no correction. The electrons' responses are plain r²SCAN's. The spectrum is of independent electrons on a finer mesh, with the empty bands raised by HSE06's shift. Tauc's line is fitted where α is 30,000 to 200,000 per cm, and no gap is given where it ends well below the cells' lowest transitions. The index is at 633 nm, from ε∞ in a finite field, with that spectrum's dispersion.", "check_against_measurements": {"summary": "Against measurements on dense films and bulk glasses of oxides and oxynitrides, this method's mean error, and its root-mean-square error in a change, were: density 1% low and 5% (45 cases); Young's modulus 18% low and 21% (29 cases); index 1% high and 3% (34 cases); dielectric constant κ 3% low and 37% (76 cases); Tauc gap 13% low and 23% (31 cases, and 1 with no value). Over amorphous materials of all sorts, they were 1% high and 2% for 50 bond lengths, and 1% high and 13% for 53 coordination numbers. No formation energy or thermal conductivity was compared.", "properties": {"density": {"bar": "met", "least_change_taken_as_resolved": "12%"}, "Young's modulus": {"bar": "missed, with an error in a change of 21% (23% among films), against a bar of 11% and 64% for predicting no change", "least_change_taken_as_resolved": "26%"}, "refractive index": {"bar": "missed, with an error in a change of 4.1% among films, against a bar of 3.5% and 19% for predicting no change", "least_change_taken_as_resolved": "7%"}, "dielectric constant κ": {"bar": "missed, with an error in a change of 37% (45% among films), against a bar of 15% and 90% for predicting no change", "least_change_taken_as_resolved": "45%"}, "Tauc gap": {"bar": "missed, with an error in a change of 23%, against a bar of 9% and 39% for predicting no change", "least_change_taken_as_resolved": "26%"}, "mean bond length": {"bar": "missed, with an error in a change of 2.7% among films, against a bar of 2% and 22% for predicting no change", "least_change_taken_as_resolved": "4%"}, "mean coordination number": {"bar": "missed, with an error in a change of 13% (15% among films), against a bar of 10% and 69% for predicting no change", "least_change_taken_as_resolved": "17%"}}}, "atoms_in_the_cell": {"B": 5, "N": 45, "O": 16, "Si": 38}, "density_g_per_cm3": 2.91, "youngs_modulus_gpa": 226.217, "mean_coordination": 3.953, "mean_bond_length_angstrom": 1.701, "formation_energy_ev_per_atom": -1.461, "static_dielectric_constant": 7.605, "refractive_index": 1.924, "tauc_gap_ev": 4.468, "bulk_modulus_gpa": 158.482, "shear_modulus_gpa": 89.619, "electronic_dielectric_constant": 3.606, "hse06_gap_between_levels_at_gamma_ev": 4.04, "failures": [], "structure_from_the_learned_potential": {"cubic_cell_side_angstrom": 10.466, "positions_angstrom": {"B": [[2.362, 0.53, 0.941], [2.027, 1.606, 9.2], [3.075, 1.72, 7.265], [6.889, 8.028, 2.3], [3.905, 0.289, 3.137]], "N": [[1.244, 10.068, 4.933], [7.163, 9.109, 9.001], [6.475, 3.631, 7.727], [2.766, 4.413, 9.893], [9.46, 6.018, 1.796], [4.212, 10.098, 4.288], [10.343, 10.406, 2.133], [1.666, 8.697, 7.196], [6.048, 3.914, 2.665], [0.065, 4.782, 10.376], [7.424, 6.694, 7.408], [6.759, 6.639, 2.518], [3.489, 3.405, 1.993], [0.059, 4.561, 5.107], [2.613, 1.636, 0.089], [10.174, 1.864, 4.646], [9.885, 8.051, 8.206], [3.602, 7.692, 5.425], [4.213, 5.707, 3.485], [7.588, 1.337, 5.817], [6.234, 0.925, 9.025], [7.839, 0.021, 3.73], [2.612, 0.307, 2.366], [8.458, 6.725, 10.102], [7.583, 0.222, 1.187], [2.82, 4.878, 5.706], [1.003, 2.615, 8.818], [7.901, 3.922, 0.64], [4.613, 9.718, 7.066], [4.002, 9.167, 9.354], [2.258, 2.065, 6.152], [1.556, 8.279, 3.452], [1.756, 5.709, 2.148], [9.4, 0.801, 9.737], [4.973, 3.31, 10.045], [8.391, 8.235, 2.31], [0.999, 5.553, 7.819], [10.443, 0.559, 7.156], [5.051, 1.153, 2.495], [2.545, 0.739, 8.194], [1.604, 9.969, 0.113], [8.8, 9.071, 6.114], [4.531, 5.69, 1.002], [8.497, 6.611, 4.811], [6.46, 8.711, 5.427]], "O": [[1.967, 3.083, 3.907], [5.95, 8.993, 2.297], [1.966, 7.423, 9.489], [8.126, 2.348, 3.011], [8.956, 2.711, 7.838], [3.072, 7.992, 1.286], [0.521, 7.761, 1.093], [0.044, 3.598, 2.425], [8.357, 4.725, 3.419], [9.312, 9.053, 0.116], [4.429, 2.891, 4.539], [0.986, 6.96, 5.585], [5.418, 5.677, 5.998], [4.263, 2.332, 7.535], [5.142, 5.772, 8.682], [7.968, 3.936, 5.751]], "Si": [[1.228, 5.431, 6.081], [2.721, 8.628, 10.319], [8.178, 7.657, 8.697], [8.509, 1.564, 4.341], [8.365, 6.467, 3.074], [1.917, 8.304, 5.193], [10.413, 10.239, 0.335], [1.0, 7.297, 8.192], [4.8, 2.797, 2.934], [2.982, 3.247, 5.149], [5.534, 5.536, 2.394], [9.378, 7.574, 0.883], [1.29, 9.961, 3.184], [5.54, 9.758, 8.583], [7.644, 3.664, 2.229], [8.729, 9.946, 2.315], [1.211, 4.361, 9.166], [3.445, 3.053, 0.342], [4.728, 9.055, 5.448], [7.552, 10.056, 5.445], [8.846, 5.16, 0.191], [3.307, 5.104, 2.148], [0.406, 3.287, 3.974], [6.363, 0.134, 2.383], [10.056, 1.685, 8.415], [7.743, 7.638, 5.954], [4.44, 4.993, 9.916], [7.681, 2.784, 6.851], [5.502, 2.501, 8.663], [1.759, 7.418, 2.07], [4.027, 6.035, 5.163], [3.097, 9.632, 7.9], [0.36, 4.957, 1.588], [10.232, 9.318, 7.087], [8.886, 4.97, 4.989], [7.677, 0.171, 9.883], [6.152, 5.392, 7.439], [0.858, 1.046, 5.749]]}}, "structure_relaxed_by_dft": {"cubic_cell_side_angstrom": 10.464, "positions_angstrom": {"B": [[2.365, 0.534, 0.942], [2.024, 1.603, 9.202], [3.083, 1.705, 7.247], [6.88, 8.031, 2.299], [3.894, 0.298, 3.149]], "N": [[1.232, 10.057, 4.935], [7.17, 9.107, 8.994], [6.475, 3.638, 7.716], [2.762, 4.413, 9.892], [9.461, 6.018, 1.792], [4.184, 10.123, 4.315], [10.348, 10.402, 2.129], [1.663, 8.704, 7.21], [6.048, 3.921, 2.682], [0.059, 4.784, 10.369], [7.429, 6.683, 7.412], [6.755, 6.644, 2.522], [3.487, 3.393, 1.995], [0.061, 4.563, 5.105], [2.595, 1.642, 0.094], [10.174, 1.861, 4.641], [9.879, 8.044, 8.203], [3.603, 7.694, 5.425], [4.205, 5.713, 3.487], [7.579, 1.333, 5.812], [6.247, 0.926, 9.004], [7.842, 0.023, 3.72], [2.613, 0.3, 2.366], [8.444, 6.722, 10.106], [7.576, 0.221, 1.174], [2.82, 4.885, 5.716], [1.007, 2.618, 8.811], [7.89, 3.918, 0.636], [4.617, 9.702, 7.075], [4.018, 9.169, 9.375], [2.261, 2.059, 6.14], [1.553, 8.269, 3.457], [1.75, 5.698, 2.15], [9.402, 0.796, 9.727], [4.969, 3.307, 10.031], [8.389, 8.236, 2.305], [0.992, 5.55, 7.817], [10.438, 0.559, 7.158], [5.054, 1.156, 2.504], [2.564, 0.747, 8.197], [1.617, 9.962, 0.109], [8.795, 9.067, 6.12], [4.53, 5.682, 1.005], [8.486, 6.607, 4.811], [6.454, 8.709, 5.421]], "O": [[1.973, 3.112, 3.905], [5.941, 9.0, 2.311], [1.983, 7.412, 9.479], [8.122, 2.347, 3.009], [8.951, 2.714, 7.831], [3.076, 7.974, 1.296], [0.523, 7.766, 1.1], [0.04, 3.587, 2.419], [8.357, 4.727, 3.404], [9.311, 9.049, 0.117], [4.43, 2.896, 4.545], [0.987, 6.969, 5.595], [5.427, 5.686, 5.988], [4.277, 2.321, 7.509], [5.134, 5.768, 8.674], [7.972, 3.914, 5.721]], "Si": [[1.225, 5.435, 6.081], [2.731, 8.612, 10.326], [8.179, 7.653, 8.702], [8.506, 1.57, 4.34], [8.363, 6.473, 3.071], [1.923, 8.314, 5.192], [10.421, 10.236, 0.328], [0.998, 7.294, 8.192], [4.8, 2.802, 2.94], [2.982, 3.254, 5.156], [5.531, 5.542, 2.398], [9.378, 7.568, 0.884], [1.287, 9.952, 3.181], [5.544, 9.752, 8.586], [7.632, 3.658, 2.222], [8.732, 9.951, 2.301], [1.207, 4.358, 9.164], [3.447, 3.044, 0.345], [4.72, 9.068, 5.449], [7.55, 10.05, 5.436], [8.836, 5.155, 0.197], [3.301, 5.091, 2.154], [0.409, 3.283, 3.97], [6.363, 0.141, 2.371], [10.059, 1.689, 8.41], [7.737, 7.635, 5.959], [4.434, 4.992, 9.914], [7.675, 2.782, 6.844], [5.501, 2.503, 8.651], [1.759, 7.404, 2.076], [4.024, 6.038, 5.168], [3.098, 9.633, 7.913], [0.359, 4.945, 1.582], [10.231, 9.316, 7.088], [8.884, 4.967, 4.979], [7.688, 0.173, 9.872], [6.153, 5.393, 7.433], [0.857, 1.047, 5.75]]}}, "run_times": ["melt and quench on the learned potential PET-MAD-S 1.6 (with VASP's single points, to correct its pressure), 6 runs (100 to 104 atoms): 3,105 to 5,022 s each on 4 vCPUs (AMD EPYC).", "r²SCAN+rVV10 relaxation in VASP, 6 runs (100 to 104 atoms): 158 to 991 s each on 16 vCPUs (AMD EPYC, Intel Xeon).", "r²SCAN response to a field in VASP, 4 runs (100 to 104 atoms): 593 to 743 s each on 16 vCPUs (AMD EPYC, Intel Xeon).", "r²SCAN+rVV10 force constants in VASP, 4 runs (100 to 104 atoms): 386 to 698 s each on 16 vCPUs (AMD EPYC, Intel Xeon).", "r²SCAN+rVV10 elastic constants in VASP, 6 runs (100 to 104 atoms): 490 to 3,667 s each on 16 vCPUs (AMD EPYC, Intel Xeon).", "HSE06 levels in VASP, 4 runs (100 to 104 atoms): 64 to 141 s each on 16 vCPUs (AMD EPYC, Intel Xeon).", "r²SCAN optical spectrum in VASP, 4 runs (100 to 104 atoms): 410 to 763 s each on 16 vCPUs (AMD EPYC)."]}